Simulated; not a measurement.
{"formula": "Ba2Lu(BO3)2Cl", "space_group": "P2_1/m", "property": "orbital make-up of the electronic states", "method": {"name": "r²SCAN, with Löwdin's projections of the states", "program": "our DFT code", "known_error": "In our tests on 61 crystals, our DFT code and VASP agreed within 0.05 eV on a centre and 1 point on a share nine times in ten, but another choice of orbitals often changes a share by 10 to 60% of itself, and typically moves a centre by 0.1 eV, or by 0.3 for an early metal's d and 0.7 for a metal's p."}, "notes": ["Our DFT code projects the states on free atoms' orbitals, made orthogonal by Löwdin's method, and our own script averages over energy, so counts and shares are approximate.", "A shell's centre is the mean energy of the middle 80% of its filled states, over all its element's atoms, and its marks are the means around their 10% and 90% points. Its count includes its share of the bonds, so a formally empty shell has one too.", "What a shell has below the lowest energy that is counted, as in the 2s bands of N, O and F, is left out, so its count can be short.", "Energies are from the valence-band top, and states are counted down to −12 eV, or −17 for Ba 5p. A shell may have gaps between its marks, so its centre is a mean and needn't be a level. Weight in a distant band can pull a mark far out, and the centre too.", "The shares of the highest filled and the lowest empty state are means over any states that are degenerate with them. Those within 0.3 eV can differ, since a flatter band nearby can outweigh that state.", "The rest of the states lies in shells that aren't named, such as most elements' outer s, or in no orbital, as between the atoms. Most metals' empty p shells aren't projected on, so their neighbours' counts and shares take in part of that weight.", "The empty d shell of Ba is projected on for the shares, and not for the counts.", "The d shells of Ba and Lu are wide enough to take in part of the neighbours' states, so their weight in the filled states can be too high.", "r²SCAN puts Lu's filled 4f levels too high, so their centre is too shallow, and their share of the highest filled states can be too high.", "These states are calculated without spin–orbit coupling, which would split Ba 5p and Lu 4f.", "The remaining notes are on the crystal's structure and ground state.", "The gap in r²SCAN is typically 20 to 30% too narrow, by our tests."], "values": {"filled_shells": {"Ba 5p": {"electrons_per_atom": 5.9, "centre_eV": -10.79, "lower_mark_eV": -11.1, "upper_mark_eV": -9.9}, "Lu 5d": {"electrons_per_atom": 1.2, "centre_eV": -3.35, "lower_mark_eV": -5.8, "upper_mark_eV": -1.1}, "Lu 4f": {"electrons_per_atom": 14.0, "centre_eV": -1.71, "lower_mark_eV": -2.1, "upper_mark_eV": -1.2}, "B 2p": {"electrons_per_atom": 1.1, "centre_eV": -4.13, "lower_mark_eV": -5.3, "upper_mark_eV": -2.9}, "O 2p": {"electrons_per_atom": 5.0, "centre_eV": -2.47, "lower_mark_eV": -5.3, "upper_mark_eV": -0.6}, "Cl 3p": {"electrons_per_atom": 5.8, "centre_eV": -2.17, "lower_mark_eV": -2.7, "upper_mark_eV": -1.5}}, "shares_within_0.3_eV_of_the_valence_band_top_percent": {"O 2p": 89, "Lu 4f": 4, "Ba 5d": 3, "Cl 3p": 1, "Lu 5d": 1, "the rest": 2}, "shares_within_0.3_eV_of_the_conduction_band_bottom_percent": {"Ba 5d": 70, "O 2p": 5, "Lu 5d": 4, "B 2p": 3, "Cl 3p": 1, "the rest": 17}, "shares_of_the_highest_filled_state_percent": {"O 2p": 96, "Lu 4f": 1, "Lu 5d": 1, "the rest": 1}, "shares_of_the_lowest_empty_state_percent": {"Ba 5d": 76, "Lu 5d": 7, "O 2p": 4, "B 2p": 2, "the rest": 10}}, "structure": {"cell": {"a": 6.388, "b": 5.271, "c": 11.229, "beta": 96.27}, "sites": [["Ba", "2e", 0.0903, 0.25, 0.2036], ["Ba", "2e", 0.3445, 0.25, 0.5771], ["Lu", "2e", 0.3488, 0.25, 0.9151], ["B", "2e", 0.6223, 0.25, 0.2707], ["B", "2e", 0.7902, 0.25, 0.9292], ["O", "2e", 0.4769, 0.25, 0.3521], ["O", "2e", 0.9952, 0.25, 0.9094], ["O", "4f", 0.2933, 0.5259, 0.7669], ["O", "4f", 0.3265, 0.5299, 0.064], ["Cl", "2e", 0.8522, 0.25, 0.5874]], "relaxed_in": "r²SCAN", "starting_structure": "a calculated one from the Materials Project"}, "ground_state": {"method": "r²SCAN", "program": "our DFT code", "energy_above_hull_meV_per_atom": 0, "magnetic_order": "none"}, "notes_on_the_results": {"notes": ["The highest energy at which Ba 5p holds most of the states is −10.53 eV, and the next band begins 4.10 eV above that."]}, "run_times": {"this_property": ["Our DFT code, r²SCAN single point with density of states, 2 runs (24 atoms, 60 k-points, 495-point k-mesh for the density of states): 75 to 78 s each on 16 vCPUs (Intel Xeon).", "Of these, the runs added for the analysis of the shells (methods run: r²SCAN) used 20 vCPU-minutes.", "Of these, the runs added for the analysis of the band edges (methods run: r²SCAN) used 21 vCPU-minutes.", "A calculation may also rest on runs that weren't added for it."]}}